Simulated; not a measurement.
{"formula": "Sr2BiScO6", "space_group": "P2_1/c", "property": "point defect", "of": {"defect": "N on O's site", "site": ["O", "4e", 0.3257, 0.2134, 0.0391]}, "method": {"name": "r²SCAN supercell at one k-point, searched from several starting structures in PBEsol, corrected for its size, and set against HSE06's band edges", "program": "VASP 6.6.1, with our DFT code for the band edges and the permittivity, and pydefect 0.10.1 for the correction", "known_error": "Twenty-four acceptors' levels were 0.26 eV from measured ones on average, and mostly too deep; formation energies were 0.5 eV off for Schottky and Frenkel pairs, nearly all in halides, and a like calculation of neutral oxygen vacancies was 0.8 eV off."}, "notes": ["The remaining notes are on the crystal's structure and ground state.", "The gap in r²SCAN is typically 20 to 30% too narrow, by our tests."], "caution": "Some of these results are doubtful; see the notes after them.", "values": {"host_band_gap_eV": 3.71, "stable_charges": null, "transition_levels": [{"charges": "+3/+2", "above_valence_band_eV": 1.11, "below_conduction_band_eV": 2.6}, {"charges": "+2/+1", "above_valence_band_eV": null, "below_conduction_band_eV": null}, {"charges": "+1/0", "above_valence_band_eV": null, "below_conduction_band_eV": null}, {"charges": "0/-1", "above_valence_band_eV": 2.26, "below_conduction_band_eV": 1.45}], "formation_energy_with_fermi_level_at_valence_band_top_eV": {"+3": -0.16, "+2": 0.94, "+1": null, "0": 4.68, "-1": 6.94}, "formation_energy_with_fermi_level_in_mid_gap_eV": null, "growth_for_these_energies": {"favours_the_defect": "most", "chemical_potentials_from_elements_at_0_K_eV": {"N": -1.03, "O": -1.44}, "in_equilibrium_with": ["N₂ gas at 1000 K and 1 bar", "solid SrSc₂O₄ from the Materials Project", "solid SrO from the Materials Project", "solid Sr₂Bi₂O₅ from the Materials Project"]}, "unpaired_electrons": {"+3": 2, "+2": 1, "+1": 0, "0": 1, "-1": 0}, "capture_of_a_carrier": {"charge_before": -1, "captures": "hole", "zero_phonon_line_eV": 2.26, "relaxation_energy_eV": 0.87, "mean_phonon_energy_meV": 53, "huang_rhys_factor": 16.4, "classical_barrier_to_nonradiative_capture_eV": 0.56, "emission_peak_if_radiative_eV": 1.39, "emission_width_at_300_K_eV": 0.57}}, "structure": {"cell": {"a": 5.784, "b": 5.827, "c": 10.031, "beta": 125.2}, "sites": [["Sr", "4e", 0.2572, 0.0334, 0.7501], ["Bi", "2a", 0, 0, 0], ["Sc", "2d", 0.5, 0, 0.5], ["O", "4e", 0.1758, 0.0187, 0.2499], ["O", "4e", 0.2512, 0.7135, 0.0391], ["O", "4e", 0.3257, 0.2134, 0.0391]], "relaxed_in": "r²SCAN", "starting_structure": "a calculated one from the Alexandria database"}, "ground_state": {"method": "r²SCAN", "program": "our DFT code", "energy_above_hull_meV_per_atom": 0, "magnetic_order": "none"}, "notes_on_the_results": {"notes": ["Charges from +3 to −1 were calculated, in a supercell of 80 atoms whose images lie 11.6 Å apart. There, at one mean-value k-point, away from Γ, VASP relaxed 18 defect structures with PBEsol, and then, with r²SCAN, the best at each charge that the defect held. A relaxation stops, often at its first step in the second functional, once it is predicted to gain under 4 meV more in the first or 8 meV in the second, and that gain is counted. One that runs out of steps may have up to 50 meV left. The size correction (after Kumagai and Oba) uses a static permittivity of 19 to 22 by axis. Of three sites it is on the one that is lowest at a charge of −1, by 0.01 and 0.02 eV in PBEsol. Its other charges were started only there, and on another site its levels may differ.", "Aligned by the mean electrostatic potential, HSE06's valence-band top lies 0.75 eV below r²SCAN's, and its conduction-band bottom 0.35 eV above r²SCAN's, whose gap is 2.60 eV with the supercell's settings. These values leave out spin–orbit coupling, which widens the ground state's gap by 0.04 eV. Unless it is said below, a deep level stays put while those edges move, so its depth changes by that edge's shift.", "At a charge of −1, it has 1 Sc at 2.05 Å, 1 Bi at 2.06 Å and 3 Sr at 2.55 to 2.82 Å, where O had 1 Bi at 2.10 Å, 1 Sc at 2.10 Å and 3 Sr at 2.54 to 2.89 Å. At a charge of 0, with one unpaired electron and 78% of the atoms' spin on one N, it has 1 Bi at 2.12 Å, 1 Sc at 2.16 Å and 3 Sr at 2.65 to 2.84 Å, where O had 1 Bi at 2.10 Å, 1 Sc at 2.10 Å and 3 Sr at 2.54 to 2.89 Å. At a charge of +2, with one unpaired electron and 87% of the atoms' spin on one N and one O, it has 1 O at 1.34 Å, 1 Sc at 2.23 Å and 1 Bi at 2.25 Å, where O had 1 Bi at 2.10 Å, 1 Sc at 2.10 Å and 3 Sr at 2.54 to 2.89 Å, and lies 0.3 Å off the site, and one O atom has moved 1.4 Å towards the defect's site. At a charge of +3, with two unpaired electrons and 82% of the atoms' spin on one N and one O, it has 1 O at 1.28 Å, where O had 1 Bi at 2.10 Å, 1 Sc at 2.10 Å and 3 Sr at 2.54 to 2.89 Å, and lies 0.3 Å off the site, and one O atom has moved 1.5 Å towards the defect's site.", "At a charge of −1 the defect can capture a hole from the valence-band top, which frees 2.26 eV. The atoms then move, by 2.1 amu^½ Å in mass-weighted distance, and give 0.87 eV to phonons, so the emission peaks at 1.39 eV. Of that relaxation, 0.33 eV is the correction for the cell's size, mostly for the ions' polarisation beyond it. The motion and its forces are only those within the cell. By the forces that set off that motion, the phonons' mean energy is 53 meV, and so the Huang–Rhys factor is 16. That makes the band 0.50 eV wide at half its height in the cold, and 0.57 eV at 300 K. The two states' parabolas cross 0.56 eV up, which is the classical barrier to capture without light. Any error in HSE06's gap passes into these energies. Stiff modes rule the phonons' mean energy, so the Huang–Rhys factor is a lower bound. The hole is taken from its band's edge, though by this method it first traps itself in this crystal, by 0.48 eV, which would lower the zero-phonon line by as much. In our tests in GaN, this method's emission peaks were 0.15 to 0.9 eV too low.", "The closed shell at a charge of +1 came out unstable beside a stable open one, from whose structure it wasn't started. So a lower form or spin of it may have been missed, and its energy and levels aren't settled. That charge may be the lowest in mid-gap, so the energy there isn't settled.", "These numbers aren't settled, and are only for information. The charges that came out stable are +3, +2, 0 and −1. With the Fermi level at the valence-band top, the formation energy came out at 3.26 eV at a charge of +1. Counted from the valence-band top, the runs put the level (+2/0) at 1.87 eV. In mid-gap the formation energy came out at 4.65 eV.", "N₂ and O₂ are taken as no richer than at 1000 K and 1 bar, and all else is at 0 K. With the Fermi level less than 0.05 eV above the valence-band top its energy is below zero, so it would form until it had pushed the Fermi level back.", "Its structure at a charge of +1 isn't described here, and may differ by bonds that are broken or made. No charge more positive than +3 was calculated, though it may reach one, so a level may be missing, and the formation energy too high. Each charge's spin was chosen in PBEsol, at a k-point that splits degenerate levels, so a higher one may be the true one. Only the nearest neighbours are listed, so longer bonds may be left out. In such a compound of Bi, HSE06's gap may be too wide as well as too narrow, and the levels' depths err with it. The edges' error also passes into the formation energies of charged states, and of those with a shallow or localised carrier."]}, "run_times": {"this_property": ["Our DFT code, r²SCAN single point (20 atoms, 36 k-points): 10 s on 4 vCPUs (Intel Xeon).", "Our DFT code, HSE06 single point with band energies (20 atoms, 36 k-points, bands at 5 k-points): 91 s on 16 vCPUs (Intel Xeon).", "Our DFT code, r²SCAN single point with band energies (20 atoms, 64 k-points, bands at 4 k-points): 52 s on 4 vCPUs (Intel Xeon).", "Our DFT code, r²SCAN DFPT Γ-point phonons, permittivity and Born charges with their ground state (20 atoms, 60 k-points, 144-point k-mesh for the field's response in a reduced basis): 12 min on 16 vCPUs (Intel Xeon).", "pydefect, finite-size charge corrections, 20 runs: 2 to 3 s each on 4 vCPUs (AMD EPYC), summing to 50 s.", "Its runs, timed or not, include those on the perfect crystal, and any on an element, but not those behind its hull of competing phases."]}}